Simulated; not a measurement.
{"formula": "LiBaErS3", "space_group": "Cmcm", "property": "orbital make-up of the electronic states", "method": {"name": "r²SCAN, with Löwdin's projections of the states", "program": "our DFT code", "known_error": "In our tests on 61 crystals, our DFT code and VASP agreed within 0.05 eV on a centre and 1 point on a share nine times in ten, but another choice of orbitals often changes a share by 10 to 60% of itself, and typically moves a centre by 0.1 eV, or by 0.3 for an early metal's d and 0.7 for a metal's p."}, "notes": ["Our DFT code projects the states on free atoms' orbitals, made orthogonal by Löwdin's method, and our own script averages over energy, so counts and shares are approximate.", "A shell's centre is the mean energy of the middle 80% of its filled states, over all its element's atoms, and its marks are the means around their 10% and 90% points. Its count includes its share of the bonds, so a formally empty shell has one too.", "Energies are from the valence-band top, and states are counted down to −17 eV. A shell may have gaps between its marks, so its centre is a mean and needn't be a level. Weight in a distant band can pull a mark far out, and the centre too.", "The shares of the highest filled and the lowest empty state are means over any states that are degenerate with them. Those within 0.3 eV can differ, since a flatter band nearby can outweigh that state.", "The rest of the states lies in shells that aren't named, such as most elements' outer s, or in no orbital, as between the atoms. Most metals' empty p shells aren't projected on, so their neighbours' counts and shares take in part of that weight.", "The empty d shell of Ba is projected on for the shares, and not for the counts.", "The d shells of Ba and Er are wide enough to take in part of the neighbours' states, so their weight in the filled states can be too high.", "These states are calculated without spin–orbit coupling, which would split Ba 5p.", "The remaining notes are on the crystal's structure and ground state.", "Er is calculated as trivalent, with its 4f electrons held in the core, so their moment and levels are left out. Its PAW file is pslibrary's, regenerated with an added f projector that was set by agreement with VASP.", "The gap in r²SCAN is usually too narrow, but the 4f levels that are left out, above all Pr's and Tb's, can really lie inside a wide gap, and make the real one narrower still."], "structure": {"cell": {"a": 4.064, "b": 13.492, "c": 10.196}, "sites": [["Li", "4c", 0, 0.4704, 0.25], ["Ba", "4c", 0, 0.7445, 0.25], ["Er", "4a", 0, 0, 0], ["S", "4c", 0, 0.0649, 0.25], ["S", "8f", 0, 0.3706, 0.0591]], "relaxed_in": "r²SCAN", "starting_structure": "a calculated one, made by putting other elements into a structure from the Materials Project or the Crystallography Open Database and relaxing it with the learned potential PET-OMat"}, "values": {"filled_shells": {"Ba 5p": {"electrons_per_atom": 6.0, "centre_eV": -12.02, "lower_mark_eV": -12.7, "upper_mark_eV": -10.9}, "Er 5d": {"electrons_per_atom": 1.9, "centre_eV": null, "lower_mark_eV": null, "upper_mark_eV": -1.1}, "S 3p": {"electrons_per_atom": 5.1, "centre_eV": -1.57, "lower_mark_eV": -2.8, "upper_mark_eV": -0.5}}, "shares_within_0.3_eV_of_the_valence_band_top_percent": {"S 3p": 94, "Ba 5d": 2, "Er 5d": 1, "the rest": 2}, "shares_within_0.3_eV_of_the_conduction_band_bottom_percent": {"Ba 5d": 48, "Er 5d": 41, "S 3p": 4, "the rest": 7}, "shares_of_the_highest_filled_state_percent": {"S 3p": 98, "the rest": 2}, "shares_of_the_lowest_empty_state_percent": {"Ba 5d": 50, "Er 5d": 42, "S 3p": 1, "the rest": 7}}, "ground_state": {"method": "r²SCAN", "program": "our DFT code", "energy_above_hull_meV_per_atom": 0, "magnetic_order_without_4f_moments": "none"}, "notes_on_the_results": {"notes": ["Part of Er 5d lies far down, among the s bands, which pull its lower mark down to −11.3 eV, and can pull its centre too, which comes out at −3.17 eV, so neither is given as a value.", "The highest energy at which Ba 5p holds most of the states is −11.67 eV, with no empty range between that and the next filled states."]}, "run_times": {"this_property": ["Our DFT code, r²SCAN single point with density of states, 2 runs (12 atoms, 147 k-points, 1,176-point k-mesh for the density of states): 49 s to 1.8 min each on 16 vCPUs (Intel Xeon).", "Of these, the runs added for the analysis of the shells (methods run: r²SCAN) used 13 vCPU-minutes.", "Of these, the runs added for the analysis of the band edges (methods run: r²SCAN) used 29 vCPU-minutes.", "A calculation may also rest on runs that weren't added for it."]}}